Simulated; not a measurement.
{"formula": "CrRh2Zn", "space_group": "P4/mmm", "property": "magnetocrystalline anisotropy and orbital moments", "method": {"name": "r²SCAN with spin–orbit coupling, in the projected form, by second variation, summed by tetrahedra", "program": "dft", "known_error": "On 20 ferromagnetic metals in our tests, given their measured structures and orders, it had the measured easy direction for 16 and the anisotropy constant within a factor of two for 10, but another order can reverse its sign. r²SCAN has no unique form for spins that can tilt. On 60 random magnets with small cells, in the DFT code but with smearing, older PAW data and coarser k-meshes, the spin–orbit part in its multicollinear form, which we trust less, differed from the projected form's by a median of 21%, and had the other sign for 6. In the projected form, second variation came within 10% of self-consistent runs for 56 of the 58 of those that had both."}, "notes": ["These values belong to the calculated collinear order, which may well not be the real one, and another order would have others.", "In the calculated order, spins are opposed in half of the Cr–Cr pairs at 3.00 Å and in all at 4.25 Å. The real crystal's pattern can be another.", "The anisotropy is for 0 K, and includes the dipolar energy. We haven't tested the orbital moments against measurements.", "The remaining notes are on the crystal's structure and ground state.", "r²SCAN puts the magnetic metals Cr, Fe and Co too low in energy beside many of their compounds, so one that has been made can seem unstable, most of all where that element is among its competing phases.", "r²SCAN can give a metal moments that are too large, or that the real one lacks, and can choose the wrong order."], "caution": "The crystal's structure or ground state is in some doubt; see the notes after the results.", "values": {"anisotropy_constant_MJ_per_m3": 0.11, "anisotropy_energy_meV_per_magnetic_atom": 0.036, "easy_axis": "c", "hard_axis": "b", "direction_is_clear_of_the_k_point_error": false, "orbital_moments_μB": {"spins along c": {"Cr": 0.007}, "spins along a": {"Cr": 0.002}}}, "structure": {"cell": {"a": 3.003, "c": 5.965}, "sites": [["Cr", "1a", 0, 0, 0], ["Rh", "2h", 0.5, 0.5, 0.2475], ["Zn", "1b", 0, 0, 0.5]], "relaxed_in": "r²SCAN", "starting_structure": "a calculated one from the Alexandria database"}, "ground_state": {"method": "r²SCAN", "program": "dft", "energy_above_hull_meV_per_atom": 12, "magnetic_order": "antiferromagnetic"}, "notes_on_the_results": {"notes": ["Spin–orbit coupling is added to the collinear state by second variation. In r²SCAN the spin moments within atomic spheres are Cr ±2.65 μB.", "The easiest direction comes out as c. Spins along a cost 0.0359 meV per magnetic atom more, and along b, the hardest, 0.0890. The barrier between the first two is K = 0.107 MJ/m³, to within about 0.059 from the k-points and how they are summed. K is too near its error, so which direction is easier isn't settled. The order has less symmetry than the crystal, and this is for the domain whose spins are reversed by the shortest step along b and kept by that along a.", "In meV per magnetic atom, the energy along a less that along c is made of +0.106 from spin–orbit coupling in second variation with smearing, −0.040 from removing the smearing and −0.030 from the dipolar fields between the atoms (without a sample's shape). Half the change in each element's spin–orbit energy is Cr −0.065, Rh +0.139, Zn +0.000. That splits what two elements cause together equally between them, and would add up to the first part if second order were exact.", "Orbital moments are means over a site's atoms, projected on orthogonalised (Löwdin) atomic orbitals, in second variation, and positive where parallel to the atom's spin.", "The dipolar part is summed over the spin density of the run without spin–orbit coupling. It leaves out each atom's field on itself, taking an atom to be all the points that lie nearest to it.", "In its projected form, r²SCAN sees the spin density only along the direction that is being tested, so a tilt of the spins away from that direction has no exchange field.", "The finest k-mesh has 3,072 points. The directions' energies are summed on it by tetrahedra, which have no smearing but converge more slowly with the k-mesh. The density, the spin and orbital moments and the elements' shares have a Gaussian smearing of 0.1 eV. The PAW data and the cutoff, of 528 eV, are the defaults of the DFT code.", "The remaining notes are on the crystal's structure and ground state.", "The crystal lies 12 meV per atom above another structure of this formula, one built by analogy in space group Fm-3m.", "In its magnetic order, a distortion strains the crystal by up to 1.7%, which is averaged out in the structure that is given."]}, "run_times": {"this_property": ["r²SCAN single point (8 atoms, 384 k-points, spin-polarised): 64 s on 4 vCPUs (Intel Xeon).", "NumPy and SciPy, dipolar sum over the spin density: 8 s on 4 vCPUs (Intel Xeon).", "r²SCAN single point with force-theorem magnetic anisotropy, continued from the converged state (8 atoms, 384 k-points, 3,072-point k-mesh for the non-self-consistent bands, spin-polarised): 9.8 min on 4 vCPUs (Intel Xeon).", "Together these used 44 vCPU-minutes."]}}